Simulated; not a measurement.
{"formula": "V2MnIr2CuAl2", "space_group": "P-4m2", "property": "relaxed structure and formation energy", "method": {"name": "r²SCAN", "program": "dft", "known_error": "On magnetic metals in our tests, it missed measured formation enthalpies by 0.08 eV per atom and volumes by 2% on average. Its competing phases and elements may have used any of our builds. Put on one zero, their energies agreed within 0.13 meV per atom in nine of ten, but about one magnetic run in fifty ended in another state."}, "notes": ["A learned potential took the relaxation's first steps, and DFT finished it. No distortion of lower symmetry was looked for, except any that an order of spins or orbitals brings, so the crystal may be unstable against one.", "The values with spin–orbit coupling rest on a further run, with no atom moved and the spins started along c. All the others leave it out.", "The hull is built from a list of measured and predicted phases of these elements, in the same method. Most of those were relaxed by a learned potential and then loosely by DFT, which in a few left the potential's cell as it was.", "In our tests the cohesive energies of 22 transition metals missed by 0.4 eV per atom on average, and a compound carries its elements' errors in proportion.", "The states at the Fermi level are averaged over about 0.1 eV.", "A label such as Ir1 counts that element's sites, in the structure's order.", "Our list of phases has no other structure of this formula, so none was compared.", "r²SCAN can give a metal moments that are too large, or that the real one lacks, and can choose the wrong order."], "structure": {"cell": {"a": 4.236, "c": 5.968}, "sites": [["V", "2g", 0, 0.5, 0.2452], ["Mn", "1a", 0, 0, 0], ["Ir", "1b", 0.5, 0.5, 0], ["Ir", "1d", 0, 0, 0.5], ["Cu", "1c", 0.5, 0.5, 0.5], ["Al", "2g", 0, 0.5, 0.7424]], "relaxed_in": "r²SCAN", "before_relaxation": {"source": "a calculated one from the Open Quantum Materials Database", "space_group": "P-4m2", "cell": {"a": 4.202, "c": 5.974}, "sites": [["V", "2g", 0, 0.5, 0.2361], ["Mn", "1a", 0, 0, 0], ["Ir", "1b", 0.5, 0.5, 0], ["Ir", "1d", 0, 0, 0.5], ["Cu", "1c", 0.5, 0.5, 0.5], ["Al", "2g", 0, 0.5, 0.7446]]}}, "values": {"formation_energy_eV_per_atom": -0.535, "energy_above_hull_meV_per_atom": 88, "cohesive_energy_eV_per_atom": 5.27, "band_gap_eV": 0.0, "states_at_fermi_level_per_eV_per_atom": 0.42, "unenhanced_sommerfeld_coefficient_mJ_per_K2_per_mol_of_atoms": 0.99, "density_g_per_cm3": 10.21, "volume_Å3_per_atom": 13.39, "magnetic_order": "antiferromagnetic", "kind_of_order_is_decided_in_this_method": true, "net_moment_μB_per_formula_unit": 0.0, "formation_energy_with_spin_orbit_eV_per_atom": -0.533, "band_gap_with_spin_orbit_eV": 0.0, "states_at_fermi_level_with_spin_orbit_per_eV_per_atom": 0.43, "dimensions_of_bonding": 3, "is_polar": false, "nearest_neighbours_Å": {"Cu–Al": 2.57, "Ir–Al": 2.57, "V–Ir": 2.57, "V–Mn": 2.57}, "neighbours": {"V": "2 Mn at 2.57 Å, 4 Ir (2 at 2.57 and 2 at 2.61 Å), 2 Cu at 2.61 Å and 6 Al (1 at 2.97 and 5 at 3.00 Å)", "Mn": "4 V at 2.57 Å, 4 Al at 2.62 Å and 6 Ir (2 at 2.98 and 4 at 3.00 Å)", "Ir1": "4 V at 2.57 Å, 4 Al at 2.62 Å, 2 Cu at 2.98 Å and 4 Mn at 3.00 Å", "Ir2": "4 Al at 2.57 Å, 4 V at 2.61 Å, 2 Mn at 2.98 Å and 4 Cu at 3.00 Å", "Cu": "4 Al at 2.57 Å, 4 V at 2.61 Å and 6 Ir (2 at 2.98 and 4 at 3.00 Å)", "Al": "4 Ir (2 at 2.57 and 2 at 2.62 Å), 2 Cu at 2.57 Å, 2 Mn at 2.62 Å and 6 V (1 at 2.97 and 5 at 3.00 Å)"}, "lowest_mixture_of_other_formulas": [{"formula": "V3Ir", "space_group": "Pm-3n", "share_of_atoms": 0.333, "formation_energy_eV_per_atom": -0.563, "structure_is_from": "the Materials Project"}, {"formula": "IrAl", "space_group": "Pm-3m", "share_of_atoms": 0.241, "formation_energy_eV_per_atom": -1.037, "structure_is_from": "the Materials Project"}, {"formula": "Mn2Cu3Al", "space_group": "R-3m", "share_of_atoms": 0.222, "formation_energy_eV_per_atom": -0.197, "structure_is_from": "the Materials Project"}, {"formula": "MnIr2Al4", "space_group": "R-3m", "share_of_atoms": 0.162, "formation_energy_eV_per_atom": -0.848, "structure_is_from": "Alexandria"}, {"formula": "Mn2Cu", "space_group": "I4/mmm", "share_of_atoms": 0.042, "formation_energy_eV_per_atom": -0.118, "structure_is_from": "our own calculations"}], "energy_above_that_mixture_meV_per_atom": 88}, "notes_on_the_results": {"notes": ["The formation energy is relative to bcc V, antiferromagnetic δ-Mn (lower in r²SCAN than its usual form), fcc Ir, fcc Cu and fcc Al."]}, "run_times": {"relaxation_and_ground_state": ["The learned potential PET-OMat, first guess at the structure, which DFT may not use (8 atoms): 12 s on 4 vCPUs (AMD EPYC).", "r²SCAN single point, 2 runs (8 atoms, spin-polarised): 44 s (96 k-points) and 87 s (392 k-points, light settings) on 4 vCPUs (Intel Xeon).", "r²SCAN relaxation, 2 runs (spin-polarised): 15 s (16 atoms, 200 k-points, 5 steps) and 16 s (8 atoms, 392 k-points, 6 steps) on 16 vCPUs.", "r²SCAN relaxation (8 atoms, 392 k-points, 6 steps): 25 s on 4 vCPUs (Intel Xeon).", "r²SCAN single point, 9 runs: from 12 s (8 atoms, 392 k-points, light settings) to 46 s (8 atoms, 810 k-points, spin-polarised) on 4 vCPUs (Intel Xeon), summing to 4.8 min.", "r²SCAN single point, 3 runs (16 atoms, spin-polarised): from 12 s (250 k-points, light settings) to 21 s (256 k-points, light settings) on 16 vCPUs (AMD EPYC), summing to 51 s.", "r²SCAN single point with band energies (16 atoms, 432 k-points, bands at 123 k-points, spin-polarised): 48 s on 16 vCPUs (AMD EPYC).", "r²SCAN single point with density of states (16 atoms, 5×5×5 k-mesh, 10×10×10 k-mesh for the density of states, spin-polarised): 46 s on 16 vCPUs (Intel Xeon).", "r²SCAN+SOC single point with density of states (16 atoms, 5×5×5 k-mesh, 10×10×10 k-mesh for the density of states): 53 s on 16 vCPUs (AMD EPYC).", "Together these used 92 vCPU-minutes."]}}